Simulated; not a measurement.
{"material": "amorphous SiO₂/largely crystalline HfO₂ with an oxide layer of V, at 10.9×10¹⁴ cations/cm²", "family": "thinner and thicker dipole layers between amorphous silica and largely crystalline hafnia", "design": {"dopant": "V", "codopant": null, "share": 50, "cations": 12}, "added_cations_1e14_per_cm2": {"V": 10.88}, "method": "Learned potentials made this structure. NEP89 quenched the two films, and PET-MAD relaxed them, and then, with every mass set to 25 u, melted the middle of the stack at 5000 K, held it at 3200 K for 4.5 ps, cooled it to 1400 K in 9 ps and then to 100 K, and relaxed it. r²SCAN at 500 eV (PAW, Γ point, dipole correction) then relaxed it for up to 12 steps, towards 0.12 eV/Å. Atoms tagged 0 stayed where the potentials put them, and those tagged 2 moved as one body. The undoped stacks' and crystalline oxides' values were calculated beforehand in the DFT code, with the same PAW files. A threshold shift is the vacuum step of a blank, which is the same stack with a layer of HfO₂, less this stack's. Each film's order is measured by the strongest Bragg peak of its outermost 12 cations, which is 1 in a perfect crystal. With only that many atoms, even a glass has a sizeable peak by chance. They are mostly atoms that are held during the melt, so either film can be less ordered nearer the layer. A cell counts only if a chain of bonds to oxygen joins the silica to the hafnia. By our own rule, a bond is within 1.25 times the sum of two covalent radii, or 3.1 Å for Ag, Cd, Hg, Tl, Pb, Bi and Po. This test wasn't applied to the blank's cells, or to those of the check against measurements. The blank's layer has as many cations as this one. What HSE06 adds to the blank is taken from a blank with eight.", "check_against_measurements": "At this dose the method failed its check. With La, Al and Y, mean shifts from the blank were 0.37 V off, where predicting no shift gives 0.29, though the three came out in the measured order. From the stack with no layer, which wasn't the check's zero, they were 0.20 V off. The measured values were interpolated or scaled from other doses, and the other elements and quantities are unchecked at this one. No measured shift was compared for V.", "limits": "There is no silicon channel, gate metal or fixed charge, and the layer was put at the interface by hand. The potentials have no explicit long-range electrostatics. PET-MAD's energies favour large dipoles more than r²SCAN's do, so it probably exaggerates differences between layers. The slab's free faces can set its gap. The melt's height is fixed by an assumed volume for each oxide, which the added thickness mostly repeats.", "zero_of_the_shifts": "The blank only adds HfO₂ to HfO₂, which should shift nothing, yet its vacuum step lies 0.41 ± 0.05 V from that of the stack with no layer, for an unknown cause. So the zero of these shifts is unsure by about that much, and those from the blank were mostly more negative than the measured ones.", "threshold_shift_of_all_cells_V": {"mean": -0.652, "standard_error": 0.079, "cells": 111, "mean_from_the_stack_with_no_layer": -0.259}, "r2SCAN": {"vacuum_step_hafnia_less_silica_eV": -1.166, "slab_gap_eV": 1.545, "highest_filled_state_shares": {"Si": 0.0, "O": 0.95, "Hf": 0.05, "V": 0.0}, "lowest_empty_state_shares": {"Si": 0.0, "O": 0.23, "Hf": 0.0, "V": 0.76}, "threshold_shift_V": -1.416, "largest_force_left_eV_per_angstrom": 0.266, "dopants": {"V": {"effective_coordination_number": 3.86, "oxygen_bond_angstrom": 1.718, "share_of_its_oxygens_on_Si": 0.29, "share_of_its_oxygens_on_Hf": 0.33}}, "strongest_Bragg_peak_of_the_outermost": {"Hf": 1.0, "Si": 0.62}, "fewest_bonds_to_cut_to_part_the_films": 6, "Si_O_Si_bridges": 39, "oxygens_on_one_Si": 18, "O_O_bonds": 0}, "structure_from_the_learned_potentials": {"cell_angstrom": [10.5, 10.5, 32.0], "elements": "Si O O O O O Si O O O O O Si Si O Si O O O Si O O O Si O Si Si Si O O Si Si O Si Si Si O O O Si Si O Si O O Si O O O O O Si O Si O O O O Si O Si O Si O O O O O O O O O O O O O O O Hf Hf O O O O O Hf Hf Hf Hf O O O O O O O Hf O Hf Hf O Hf O Hf Hf O O O O O Hf O O O O O O Hf O O O Hf O O Hf Hf O Hf O O Hf O Hf Hf O Hf O O O O O O Hf Hf O O V V O O O O V O O O O O V V O O V O O V V V O O O O O O O V V V O O O O O O O O", "tags": "110111110011111110000100100001110110001000001000001010101010001011100111111222121221212111212211212222212221112112122112121111122212212211122211111111111111111111111111111111111111111111", "positions_angstrom": [[10.37, 1.61, 11.857], [10.3, 4.904, 18.587], [5.498, 1.942, 7.899], [6.817, 6.275, 11.436], [3.935, 1.605, 12.66], [3.51, 7.831, 10.087], [2.461, 6.737, 9.547], [1.067, 1.684, 17.132], [8.62, 5.064, 6.8], [3.021, 6.167, 8.106], [3.706, 1.74, 10.007], [6.884, 2.922, 13.445], [4.839, 8.561, 10.639], [6.456, 3.286, 11.9], [2.264, 3.728, 12.669], [5.866, 4.621, 17.716], [5.154, 7.872, 12.068], [2.45, 4.68, 5.897], [6.457, 4.384, 8.129], [3.416, 8.642, 6.361], [3.221, 0.674, 7.539], [8.328, 5.812, 9.333], [1.993, 8.897, 7.157], [6.089, 3.212, 7.077], [7.373, 9.782, 11.134], [8.752, 9.887, 7.422], [2.376, 6.126, 6.591], [6.188, 8.374, 7.912], [5.011, 3.895, 6.074], [4.585, 10.097, 11.018], [2.298, 5.315, 12.312], [4.58, 1.167, 11.241], [9.232, 0.253, 6.122], [8.093, 5.458, 10.89], [0.905, 1.923, 15.537], [0.744, 7.982, 7.683], [3.233, 3.182, 7.892], [9.786, 8.64, 7.594], [1.066, 7.487, 9.189], [7.53, 5.58, 7.916], [8.826, 3.444, 6.701], [0.48, 1.343, 7.74], [0.002, 1.269, 6.18], [3.533, 9.895, 5.33], [2.182, 5.621, 10.711], [3.462, 3.5, 6.293], [7.404, 2.807, 6.23], [4.726, 8.61, 7.294], [8.807, 0.345, 8.741], [3.287, 2.171, 5.386], [0.314, 8.193, 11.475], [3.953, 1.818, 8.441], [1.383, 1.307, 12.33], [2.821, 0.724, 5.933], [1.62, 3.315, 21.964], [9.991, 2.781, 5.773], [9.48, 0.335, 12.321], [9.069, 2.975, 8.243], [7.138, 5.871, 15.29], [6.768, 6.92, 7.494], [9.789, 1.638, 8.8], [0.836, 6.633, 6.753], [2.499, 2.176, 13.111], [7.237, 9.408, 7.248], [3.371, 8.252, 18.658], [10.357, 1.833, 10.272], [6.389, 4.741, 16.168], [3.229, 7.18, 5.68], [1.272, 0.677, 5.419], [5.271, 4.387, 11.992], [7.715, 3.882, 11.08], [5.989, 8.425, 9.508], [8.944, 6.758, 20.835], [3.232, 6.952, 21.072], [7.141, 4.716, 18.672], [10.133, 5.329, 26.62], [2.076, 5.335, 26.66], [7.644, 3.587, 24.852], [5.121, 7.286, 19.407], [0.928, 0.08, 26.24], [0.924, 5.638, 22.192], [10.17, 3.579, 24.663], [2.077, 8.828, 26.66], [6.579, 8.175, 18.418], [4.878, 5.341, 26.601], [10.131, 10.357, 22.456], [3.508, 8.834, 25.125], [10.296, 3.847, 22.596], [9.999, 4.432, 13.748], [3.567, 8.936, 22.927], [4.879, 1.84, 26.603], [1.508, 10.105, 19.297], [10.17, 7.081, 24.664], [4.919, 7.086, 24.643], [5.864, 6.396, 20.974], [5.216, 3.101, 17.828], [8.761, 5.337, 25.148], [4.037, 5.273, 22.942], [8.76, 1.837, 25.147], [0.928, 7.082, 26.242], [7.646, 7.089, 24.852], [6.169, 0.089, 26.235], [4.878, 8.838, 26.599], [2.594, 8.868, 20.734], [0.93, 3.58, 26.242], [2.39, 0.081, 24.842], [4.918, 3.584, 24.647], [4.777, 8.818, 20.784], [9.175, 1.899, 22.932], [2.059, 2.13, 19.677], [6.17, 3.588, 26.235], [8.523, 5.342, 14.649], [9.025, 8.814, 23.065], [7.318, 5.339, 26.664], [3.739, 1.833, 23.028], [2.392, 3.584, 24.845], [10.133, 8.837, 26.619], [5.24, 10.323, 22.337], [6.238, 8.783, 22.9], [2.08, 1.83, 26.659], [4.822, 5.76, 18.114], [6.17, 7.088, 26.232], [9.038, 5.352, 23.105], [6.257, 0.517, 17.98], [4.93, 7.334, 22.464], [8.688, 5.177, 19.736], [6.981, 0.065, 13.701], [3.509, 1.833, 25.128], [7.32, 1.84, 26.67], [7.642, 0.09, 24.853], [2.679, 4.992, 21.338], [7.318, 8.84, 26.665], [3.508, 5.336, 25.127], [5.23, 3.45, 22.558], [2.39, 7.084, 24.84], [8.76, 8.839, 25.146], [0.83, 8.744, 21.868], [2.39, 4.927, 19.347], [1.865, 6.406, 16.98], [4.917, 0.087, 24.646], [10.138, 1.831, 26.616], [10.168, 0.077, 24.661], [9.996, 7.115, 22.417], [7.792, 2.123, 21.395], [0.186, 3.324, 15.21], [8.106, 1.893, 19.218], [5.113, 1.448, 17.327], [1.216, 5.876, 18.579], [9.094, 0.227, 20.806], [5.323, 1.457, 15.582], [3.819, 8.016, 15.978], [9.796, 2.92, 12.576], [8.088, 9.818, 12.523], [9.35, 5.787, 11.896], [0.487, 8.296, 14.085], [6.024, 1.894, 11.192], [8.613, 8.159, 12.948], [9.318, 3.6, 20.884], [2.674, 7.976, 17.058], [10.183, 7.401, 12.65], [8.592, 9.733, 18.242], [8.866, 6.954, 18.154], [2.687, 1.772, 21.604], [1.052, 7.225, 19.494], [2.331, 1.986, 14.717], [8.007, 8.116, 17.47], [0.167, 9.36, 15.398], [7.867, 0.269, 19.407], [8.017, 1.757, 15.583], [3.608, 6.036, 12.874], [6.09, 6.165, 14.048], [3.523, 0.379, 20.925], [3.934, 3.335, 21.062], [1.403, 9.186, 16.598], [3.581, 0.741, 17.793], [5.384, 6.17, 12.524], [1.97, 1.0, 18.499], [6.81, 1.578, 14.593], [6.606, 0.362, 20.647], [6.823, 3.836, 21.494], [0.946, 5.832, 13.15], [0.142, 0.574, 14.975], [6.271, 1.66, 22.724], [9.21, 8.934, 15.994], [1.366, 0.897, 22.188], [7.281, 7.281, 16.036]]}, "structure_after_r2SCAN": {"cell_angstrom": [10.5, 10.5, 32.0], "elements": "Si O O O O O Si O O O O O Si Si O Si O O O Si O O O Si O Si Si Si O O Si Si O Si Si Si O O O Si Si O Si O O Si O O O O O Si O Si O O O O Si O Si O Si O O O O O O O O O O O O O O O Hf Hf O O O O O Hf Hf Hf Hf O O O O O O O Hf O Hf Hf O Hf O Hf Hf O O O O O Hf O O O O O O Hf O O O Hf O O Hf Hf O Hf O O Hf O Hf Hf O Hf O O O O O O Hf Hf O O V V O O O O V O O O O O V V O O V O O V V V O O O O O O O V V V O O O O O O O O", "tags": "110111110011111110000100100001110110001000001000001010101010001011100111111222121221212111212211212222212221112112122112121111122212212211122211111111111111111111111111111111111111111111", "positions_angstrom": [[10.48, 1.626, 11.864], [10.364, 5.379, 19.164], [5.498, 1.942, 7.899], [6.999, 6.304, 11.515], [4.07, 1.686, 12.63], [3.537, 7.893, 10.088], [2.506, 6.779, 9.542], [1.395, 1.769, 17.159], [8.62, 5.064, 6.8], [3.021, 6.167, 8.106], [3.768, 1.726, 10.011], [7.062, 2.925, 13.406], [4.89, 8.577, 10.657], [6.611, 3.302, 11.878], [2.324, 3.777, 12.657], [6.329, 4.745, 17.828], [5.249, 7.858, 12.058], [2.45, 4.68, 5.897], [6.457, 4.384, 8.129], [3.416, 8.642, 6.361], [3.221, 0.674, 7.539], [8.357, 5.836, 9.312], [1.993, 8.897, 7.157], [6.089, 3.212, 7.077], [7.572, 9.683, 11.132], [8.752, 9.887, 7.422], [2.376, 6.126, 6.591], [6.188, 8.374, 7.912], [5.011, 3.895, 6.074], [4.709, 10.119, 11.063], [2.44, 5.368, 12.311], [4.701, 1.199, 11.224], [9.232, 0.253, 6.122], [8.245, 5.488, 10.888], [1.154, 2.002, 15.574], [0.744, 7.982, 7.683], [3.233, 3.182, 7.892], [9.786, 8.64, 7.594], [1.093, 7.497, 9.189], [7.53, 5.58, 7.916], [8.826, 3.444, 6.701], [0.48, 1.343, 7.74], [0.002, 1.269, 6.18], [3.533, 9.895, 5.33], [2.293, 5.662, 10.715], [3.462, 3.5, 6.293], [7.404, 2.807, 6.23], [4.726, 8.61, 7.294], [8.807, 0.345, 8.741], [3.287, 2.171, 5.386], [0.336, 8.263, 11.422], [3.953, 1.818, 8.441], [1.516, 1.349, 12.295], [2.821, 0.724, 5.933], [2.137, 3.446, 21.958], [9.991, 2.781, 5.773], [9.606, 0.356, 12.384], [9.069, 2.975, 8.243], [7.418, 5.982, 15.271], [6.768, 6.92, 7.494], [9.789, 1.638, 8.8], [0.836, 6.633, 6.753], [2.627, 2.227, 13.083], [7.237, 9.408, 7.248], [3.753, 8.334, 18.649], [10.375, 1.813, 10.273], [6.792, 4.882, 16.27], [3.229, 7.18, 5.68], [1.272, 0.677, 5.419], [5.436, 4.414, 11.996], [7.864, 3.911, 11.057], [6.02, 8.442, 9.508], [9.404, 7.09, 20.986], [3.933, 7.018, 20.986], [7.598, 4.831, 18.782], [10.693, 5.46, 26.638], [2.636, 5.466, 26.677], [8.204, 3.718, 24.869], [5.573, 7.472, 19.358], [1.488, 0.21, 26.258], [1.523, 5.758, 22.321], [10.73, 3.71, 24.68], [2.637, 8.959, 26.677], [6.726, 8.512, 18.145], [5.437, 5.472, 26.619], [10.613, 10.523, 22.498], [4.068, 8.964, 25.142], [10.829, 4.0, 22.629], [10.228, 4.457, 13.737], [4.142, 8.978, 22.935], [5.439, 1.971, 26.62], [1.924, 10.167, 19.267], [10.73, 7.212, 24.681], [5.479, 7.216, 24.66], [6.666, 6.62, 20.856], [5.628, 3.236, 17.89], [9.321, 5.468, 25.165], [4.636, 5.409, 22.922], [9.32, 1.968, 25.164], [1.488, 7.212, 26.259], [8.206, 7.22, 24.869], [6.729, 0.22, 26.252], [5.438, 8.969, 26.616], [3.059, 8.922, 20.735], [1.489, 3.711, 26.259], [2.95, 0.212, 24.859], [5.478, 3.715, 24.664], [5.295, 8.96, 20.772], [9.713, 2.021, 22.991], [2.444, 2.202, 19.737], [6.73, 3.719, 26.252], [8.752, 5.403, 14.56], [9.583, 8.954, 23.098], [7.878, 5.469, 26.682], [4.283, 1.925, 23.021], [2.952, 3.715, 24.862], [10.693, 8.968, 26.636], [5.715, 10.475, 22.32], [6.785, 8.969, 22.867], [2.64, 1.961, 26.677], [5.244, 5.841, 18.256], [6.73, 7.219, 26.249], [9.555, 5.514, 23.082], [6.66, 0.731, 18.047], [5.548, 7.476, 22.454], [8.518, 5.422, 20.423], [7.081, 0.059, 13.652], [4.069, 1.964, 25.145], [7.88, 1.971, 26.687], [8.202, 0.221, 24.87], [3.196, 5.121, 21.313], [7.878, 8.971, 26.683], [4.068, 5.467, 25.144], [5.701, 3.553, 22.581], [2.949, 7.215, 24.858], [9.32, 8.97, 25.163], [1.419, 8.993, 21.994], [2.54, 5.04, 19.436], [1.791, 6.648, 17.261], [5.477, 0.218, 24.664], [10.698, 1.961, 26.633], [10.728, 0.208, 24.678], [10.627, 7.303, 22.425], [8.358, 2.216, 21.454], [0.396, 3.384, 15.229], [8.587, 2.061, 19.234], [5.479, 1.61, 17.376], [1.312, 6.129, 18.943], [9.511, 0.422, 20.878], [5.631, 1.569, 15.623], [4.027, 7.628, 16.031], [9.933, 2.946, 12.585], [8.241, 9.79, 12.542], [9.535, 5.831, 11.84], [0.743, 8.404, 13.984], [6.142, 1.931, 11.141], [8.771, 8.161, 13.047], [9.706, 3.748, 21.03], [2.94, 7.972, 17.116], [10.338, 7.447, 12.646], [8.927, 9.918, 18.22], [8.973, 7.212, 18.255], [3.139, 1.894, 21.626], [1.496, 7.458, 19.962], [2.538, 2.061, 14.69], [8.275, 8.317, 17.394], [0.559, 9.437, 15.353], [8.238, 0.46, 19.382], [8.326, 1.724, 15.455], [3.766, 6.024, 12.901], [6.254, 6.168, 14.096], [3.909, 0.44, 20.958], [4.434, 3.458, 21.053], [1.918, 9.319, 16.423], [3.959, 0.888, 17.832], [5.553, 6.171, 12.556], [2.338, 1.099, 18.525], [7.046, 1.581, 14.552], [7.018, 0.532, 20.645], [7.301, 4.041, 21.544], [1.111, 5.921, 13.148], [0.4, 0.652, 15.0], [6.818, 1.812, 22.739], [9.679, 8.953, 16.08], [1.86, 1.089, 22.337], [7.654, 7.423, 15.919]]}, "notes_on_the_results": {"note": "This is one small cell. Its step scatters from cell to cell by 0.6 to 1.2 V, depending on the layer, so only the mean of many is a prediction. A state's shares are as the DFT code divides it among the atoms, and another division would give other shares. In 27 of the 111 cells in the mean, cutting 3 bonds or fewer would part the two films. The other 84 have a mean shift of −0.61 ± 0.08 V."}, "run_times": ["melt and quench of 2 cells with the learned potential PET-MAD, 64 runs (186 atoms): 2,496 to 8,073 s each on 4 vCPUs (AMD EPYC, Intel Xeon).", "r²SCAN relaxation, 127 runs (186 atoms): 136 to 1,476 s each on 16 vCPUs (AMD EPYC, Intel Xeon).", "HSE06 single point, 4 runs (186 atoms): 783 to 1,793 s each on 16 vCPUs (AMD EPYC, Intel Xeon)."]}